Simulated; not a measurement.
{"formula": "GdYO2Te", "space_group": "I4mm", "property": "magnetic ground state among collinear orders", "method": {"name": "r²SCAN", "program": "dft", "known_error": "On compounds whose moments are Gd's in our tests, it told rightly whether a magnet has a net moment or is an antiferromagnet in 74 of 88, and gave a net moment to 14 of the 68 antiferromagnets. Its competing phases and elements may have used any of our builds. Put on one zero, their energies agreed within 0.13 meV per atom in nine of ten, but about one magnetic run in fifty ended in another state."}, "notes": ["The moments are spins alone, and a site's is that within a sphere whose radius is about 0.4 of its atom's shortest bond.", "The values with spin–orbit coupling rest on a further run, with no atom moved and the spins started along c. All the others leave it out.", "The gap in r²SCAN is typically 20 to 30% too narrow, by our tests."], "caution": "Some of these results are doubtful; see the notes after them.", "values": {"magnetic_order": "antiferromagnetic", "kind_of_order_is_decided_in_this_method": true, "net_moment_μB_per_formula_unit": 0.0, "site_moments_μB": {"Gd": [6.85, -6.85]}, "with_spin_orbit": {"sizes_of_spin_moments_μB": {"Gd": 6.82}}, "without_it_on_the_same_k_points": {"sizes_of_spin_moments_μB": {"Gd": 6.85}}, "list_of_orders": [{"order": "the ground state's order (spins opposed in all of the Gd–Gd pairs at 3.94 Å and half at 6.86 Å)", "energy_meV_per_magnetic_atom": -2.5}, {"order": "spins opposed in half of the Gd–Gd pairs at 3.94 Å and half at 6.86 Å", "energy_meV_per_magnetic_atom": -1.1}, {"order": "parallel spins", "energy_meV_per_magnetic_atom": 0}, {"order": "spins opposed in none of the Gd–Gd pairs at 3.94 Å and all at 6.86 Å", "energy_meV_per_magnetic_atom": 0.1}]}, "structure": {"cell": {"a": 3.943, "c": 12.542}, "sites": [["Gd", "2a", 0, 0, 0], ["Y", "2a", 0, 0, 0.3245], ["O", "4b", 0, 0.5, 0.4096], ["Te", "2a", 0, 0, 0.6618]], "relaxed_in": "r²SCAN", "starting_structure": "a calculated one from the Open Quantum Materials Database"}, "ground_state": {"method": "r²SCAN", "program": "dft", "energy_above_hull_meV_per_atom": 1}, "notes_on_the_results": {"notes": ["By their coarse meshes of k-points, the list's energies can be several meV off.", "Spins are opposed in all of the Gd–Gd pairs at 3.94 Å and in none at 5.58 Å. The spins form alternating (110) layers, 2.8 Å apart.", "This is the lowest state found from four collinear starts. The list's distances and energies, per Gd, are from rougher runs with fewer k-points, on the structure relaxed from parallel spins. With the full k-points, and relaxed only where that promised a gain, this state lies 2.5 meV per Gd below parallel spins. Relaxing this order promised next to no gain, so its structure is the one to which the parallel start relaxed."]}}